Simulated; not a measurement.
{"formula": "C18H12O14Y2", "space_group": "P-1", "property": "refractive index and optical absorption", "method": {"name": "r²SCAN+rVV10 by independent particles, moved to HSE06's gap, without excitons, local fields, phonons or spin–orbit coupling", "program": "dft", "known_error": "In our tests on 54 crystals with direct gaps over 1.2 eV, it missed the refractive index measured below the gap by 3% on average, while Abbe numbers were about a quarter too high, and absorption near the edge was often only half the measured."}, "notes": ["Local fields, which are strong in a molecule or a molecular ion, would lower the index most along its bonds, and can halve the birefringence, though they hardly changed a carbonate's.", "Coordinates of k are in the reciprocal axes of the conventional cell.", "The remaining notes are on the crystal's structure and ground state.", "The gap in r²SCAN+rVV10 is typically 20 to 30% too narrow, by our tests."], "values": {"refractive_index_at_long_wavelengths": 1.73, "electronic_permittivity": 2.98, "refractive_index_at_589_nm": 1.76, "refractive_index_at_589_nm_by_polarisation": {"at 28° from b": 1.67, "at 25° from a": 1.72, "at 42° from c": 1.9}, "birefringence_at_long_wavelengths": 0.197, "birefringence_at_589_nm": 0.23, "abbe_number": 25, "onset_of_direct_absorption_at_1_per_μm_eV": 4.37, "onset_above_band_gap_eV": 0.03, "onset_of_direct_absorption_at_10_per_μm_eV": 4.79, "direct_absorption_at_589_nm_per_μm": 0, "efficiency_of_an_ideal_solar_cell_0.5_μm_thick_by_direct_absorption_percent": 0.0}, "structure": {"cell": {"a": 7.03, "b": 7.503, "c": 10.121, "alpha": 75.05, "beta": 72, "gamma": 88.06}, "sites": [["Y", "2i", 0.1866, 0.2838, 0.4867], ["H", "2i", 0.2239, 0.4136, 0.1503], ["H", "2i", 0.1907, 0.8002, 0.0879], ["H", "2i", 0.337, 0.3908, 0.8992], ["H", "2i", 0.279, 0.6618, 0.3275], ["H", "2i", 0.439, 0.8048, 0.8514], ["H", "2i", 0.4937, 0.587, 0.3288], ["C", "2i", 0.0646, 0.4895, 0.8577], ["C", "2i", 0.1284, 0.4646, 0.7098], ["C", "2i", 0.1258, 0.4498, 0.0847], ["C", "2i", 0.1897, 0.4386, 0.9434], ["C", "2i", 0.2133, 0.9885, 0.2761], ["C", "2i", 0.327, 0.8864, 0.0491], ["C", "2i", 0.3607, 0.9969, 0.1323], ["C", "2i", 0.4186, 0.9287, 0.5568], ["C", "2i", 0.4656, 0.8888, 0.9171], ["O", "2i", 0.0343, 0.5334, 0.6213], ["O", "2i", 0.1152, 0.8358, 0.3443], ["O", "2i", 0.1974, 0.1278, 0.324], ["O", "2i", 0.2497, 0.9877, 0.6052], ["O", "2i", 0.2702, 0.3593, 0.6752], ["O", "2i", 0.3591, 0.5519, 0.3312], ["O", "2i", 0.4711, 0.7659, 0.5908]], "relaxed_in": "r²SCAN+rVV10", "starting_structure": "a measured one from the Crystallography Open Database"}, "ground_state": {"method": "r²SCAN+rVV10", "program": "dft", "energy_above_hull_meV_per_atom": 135, "magnetic_order": "none"}, "notes_on_the_results": {"notes": ["Every transition is moved up by 1.07 eV, which makes the least direct gap 4.34 eV, as in HSE06. That is also its band gap.", "The transition across r²SCAN+rVV10's least direct gap, at the zone-boundary point k = (0.5, −0.5, 0), is weak: its Kane energy 2|p|²/m is 0.10 eV, as a mean over polarisations. The first transition at that point whose mean Kane energy is 1 eV or more lies 0.62 eV higher.", "Some polarisation reaches 1 per μm at 4.34 eV, and at 4.81 eV all of them do, a spread of 0.48 eV. The first polarisation lies at 29° from c and the last nearly perpendicular to the ac plane, 86° apart. In between, the strongest absorption falls back to 0.87 per μm, at 4.58 eV.", "Up to 11 eV, the mean ε₂, smoothed, has peaks of 6.0 at 5.0 eV, 1.2 at 5.8 eV, 4.8 at 6.5 eV and 1.8 at 9.7 eV.", "The onsets share the error of HSE06's gap. In our tests on crystals other than halides to which it gave 4 to 6 eV, HSE06 missed 14 measured band gaps by 0.4 eV on average, nearly always too narrow, and 28 edges of absorption by as much, either way."]}, "run_times": {"this_property": ["HSE06 single point with band energies (46 atoms, 12 k-points, bands at 6 k-points): 36 s on 16 vCPUs (AMD EPYC).", "r²SCAN+rVV10 single point with independent-particle optics, 2 runs (46 atoms, 48 k-points): 35 s (1 k-point for the optics, 76 empty bands) and 7.7 min (126 empty bands) on 16 vCPUs (AMD EPYC).", "Together these used 2.4 vCPU-hours."]}}